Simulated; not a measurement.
{"formula": "Mg4NiRh", "space_group": "P4/mmm", "property": "plasma frequency and Fermi velocity", "method": {"name": "r²SCAN", "program": "The DFT code and BoltzTraP2 26.3.1", "known_error": "In our tests on 28 metals, its plasma frequencies missed the measured ones by 13% in the median and were mostly too high, most of all in the magnets Fe and FeSn, at 1.7 and 2.6 times the measured."}, "notes": ["BoltzTraP2 interpolated the bands from 720 irreducible k-points. The sums over the Fermi surface are at 300 K, without spin–orbit coupling. The plasma frequency is Drude's, unscreened. All electrons are taken to have one mean free path λ, which isn't calculated. Correlations that make electrons heavier are left out.", "These are the figures of the magnetic order that is given, and can change much with that order."], "caution": "The crystal's structure or ground state is in some doubt; see the notes after the results.", "values": {"plasma_frequency_eV": 4.93, "rms_fermi_velocity_1e5_m_per_s": 6.67, "resistivity_times_mean_free_path_1e-16_ohm_m2": 15.0, "lowest_plasma_frequency_eV": 4.72, "highest_plasma_frequency_eV": 5.34, "resistivity_times_mean_free_path_along_best_axis_1e-16_ohm_m2": 15.0, "resistivity_times_mean_free_path_along_worst_axis_1e-16_ohm_m2": 15.1}, "structure": {"cell": {"a": 3.132, "c": 10.244}, "sites": [["Mg", "2g", 0, 0, 0.3576], ["Mg", "2h", 0.5, 0.5, 0.1421], ["Ni", "1a", 0, 0, 0], ["Rh", "1d", 0.5, 0.5, 0.5]], "relaxed_in": "r²SCAN", "starting_structure": "a calculated one from the Alexandria database"}, "ground_state": {"method": "r²SCAN", "program": "dft", "energy_above_hull_meV_per_atom": 28, "magnetic_order": "antiferromagnetic", "kind_of_order_is_decided_in_this_method": false}, "notes_on_the_results": {"notes": ["The plasma frequency is 4.72 eV in the ab plane and 5.34 along c, with a root mean square of 4.93. On their own k-mesh, these sums have 0.35 states per eV and atom at the Fermi level.", "The resistivity times λ is 15.1 × 10⁻¹⁶ Ω m² in the ab plane and 15.0 along c, with a harmonic mean of 15.0.", "The remaining notes are on the crystal's structure and ground state.", "The magnetic order is undecided, since the lowest states are too close to rank with confidence. DFT often gives a metal weak moments that the real one lacks, so this one's may not be real."]}, "run_times": {"this_property": ["r²SCAN single point with band energies, 8 runs (12 atoms, 484 k-points, spin-polarised): from 10 s (bands at 63 k-points) to 34 s (bands at 264 k-points) on 16 vCPUs, summing to 2.5 min.", "BoltzTraP2, band interpolation and Boltzmann transport, 4 runs (12 atoms, 26 bands): from 15 s (63 irreducible k-points) to 18 s (720 irreducible k-points) on 4 vCPUs (Intel Xeon), summing to 64 s.", "Together these used 45 vCPU-minutes."]}}